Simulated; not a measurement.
{"material": "amorphous SiO₂/largely crystalline HfO₂ with an oxide layer of 50% Ac and 50% Hg", "family": "dipole layers between amorphous silica and largely crystalline hafnia", "design": {"dopant": "Hg", "codopant": "Ac", "share": 50}, "added_cations_1e14_per_cm2": {"Ac": 3.63, "Hg": 3.63}, "method": "Learned potentials made this structure. NEP89 quenched the two films, and PET-MAD relaxed them, and then, with every mass set to 25 u, melted the middle of the stack at 5000 K, held it at 3200 K for 4.5 ps, cooled it to 1400 K in 9 ps and then to 100 K, and relaxed it. r²SCAN at 500 eV (PAW, Γ point, dipole correction) then relaxed it for up to 12 steps, towards 0.12 eV/Å. Atoms tagged 0 stayed where the potentials put them, and those tagged 2 moved as one body. The undoped stacks' and crystalline oxides' values were calculated beforehand in the DFT code, with the same PAW files. A threshold shift is the vacuum step of a blank, which is the same stack with a layer of HfO₂, less this stack's.", "check_against_measurements": "This method missed its check: for six elements, differences between mean shifts were 0.32 V off, where 0.25 was allowed and predicting no change gives 0.44. That supports a large change's direction, and not its size. The other quantities are unchecked. No measured shift was compared for Ac. No measured shift was compared for Hg.", "limits": "There is no silicon channel, gate metal or fixed charge, and the layer was put at the interface by hand. The potentials have no explicit long-range electrostatics. PET-MAD's energies favour large dipoles more than r²SCAN's do, so it probably exaggerates differences between layers. The slab's free faces can set its gap. The melt's height is fixed by an assumed volume for each oxide, which the added thickness mostly repeats.", "note": "This is one small glass. Its step scatters from glass to glass by 0.6 to 1.2 V, depending on the layer, so only the mean of many is a prediction. A state's shares are as the DFT code divides it among the atoms, and another division would give other shares.", "zero_of_the_shifts": "The blank only adds HfO₂ to HfO₂, which should shift nothing, yet its vacuum step lies 0.26 ± 0.05 V from that of the stack with no layer, for an unknown cause. So the zero of these shifts is unsure by about that much, and those from the blank were mostly more negative than the measured ones.", "r2SCAN": {"vacuum_step_hafnia_less_silica_eV": -0.847, "slab_gap_eV": 0.417, "highest_filled_state_shares": {"O": 0.94, "Si": 0.06, "Hf": 0.0, "Ac": 0.0, "Hg": 0.0}, "lowest_empty_state_shares": {"O": 0.52, "Si": 0.01, "Hf": 0.02, "Ac": 0.01, "Hg": 0.44}, "threshold_shift_V": -0.037, "largest_force_left_eV_per_angstrom": 0.342, "dopants": {"Ac": {"effective_coordination_number": 6.1, "oxygen_bond_angstrom": 2.508, "share_of_its_oxygens_on_Si": 0.16, "share_of_its_oxygens_on_Hf": 0.8}, "Hg": {"effective_coordination_number": 2.23, "oxygen_bond_angstrom": 2.086, "share_of_its_oxygens_on_Si": 0.12, "share_of_its_oxygens_on_Hf": 0.75}}, "Si_O_Si_bridges": 46, "oxygens_on_one_Si": 4, "O_O_bonds": 0}, "structure_from_the_learned_potentials": {"cell_angstrom": [10.5, 10.5, 30.0], "elements": "O Si O O O O Si O O O Si O O Si O O Si Si Si O O Si O O O Si Si O Si O O O Si O O Si Si O O Si O Si O Si O O O O Si Si O O Si O O Si O O Si O O O O O O O Si O O O Si O O O Hf O O O O O Hf O O Hf O O Hf O O O Hf O O O Hf O O O Hf O Hf O O O O O O O O O O O Hf O O Hf Hf Hf O O Hf O O Hf Hf Hf Hf Hf Hf Hf O O O Hf Hf Hf O O O O O O Hf O Ac Hg Hg O Ac O Hg O O O O Hg Ac O O Ac O O", "tags": "010010001011001101110100101100110100100110001000000100100001011101101111112212221112112212212112212111222112122222112122222121222111111121111212111111111111111111", "positions_angstrom": [[7.891, 5.193, 6.607], [9.368, 1.845, 10.773], [6.822, 0.282, 8.336], [1.609, 0.13, 8.287], [1.876, 1.603, 10.565], [0.536, 1.276, 6.165], [8.693, 3.921, 7.271], [8.406, 7.182, 8.308], [2.844, 9.205, 11.872], [0.491, 7.145, 8.2], [8.943, 4.623, 10.392], [7.864, 1.77, 10.141], [2.058, 3.404, 5.657], [9.74, 7.282, 9.247], [9.793, 5.968, 10.232], [7.044, 8.948, 10.214], [4.563, 2.6, 8.545], [2.215, 8.072, 12.925], [3.205, 5.307, 11.691], [7.425, 4.63, 11.002], [5.439, 8.671, 8.04], [9.674, 7.919, 12.154], [3.94, 5.146, 5.518], [1.858, 6.798, 5.927], [2.959, 5.608, 10.134], [4.308, 0.776, 6.217], [6.156, 5.604, 11.053], [0.634, 8.55, 12.819], [6.03, 9.64, 9.19], [7.02, 7.79, 6.134], [5.493, 9.093, 12.301], [3.361, 1.515, 12.599], [7.302, 1.797, 8.603], [9.851, 8.337, 10.494], [4.41, 7.724, 5.772], [0.564, 7.515, 6.604], [6.945, 8.499, 11.781], [9.622, 7.086, 5.976], [4.414, 2.258, 5.468], [3.084, 2.422, 11.318], [9.785, 1.008, 12.054], [1.221, 1.483, 9.089], [6.127, 2.892, 8.643], [3.434, 6.524, 6.254], [4.833, 5.165, 11.951], [3.928, 3.719, 7.591], [5.436, 10.142, 5.859], [4.317, 1.161, 7.808], [8.194, 6.815, 6.728], [3.628, 3.622, 6.002], [8.135, 2.38, 7.319], [2.561, 6.518, 12.582], [0.884, 2.815, 6.586], [3.536, 6.479, 7.864], [10.159, 1.39, 9.41], [1.424, 10.497, 6.665], [8.848, 4.271, 8.832], [2.868, 0.084, 5.929], [5.616, 8.594, 6.423], [9.716, 3.414, 11.124], [0.703, 9.109, 6.346], [6.714, 6.915, 11.778], [2.553, 3.854, 11.956], [4.788, 10.256, 10.093], [10.112, 3.799, 6.498], [4.082, 2.716, 10.085], [4.082, 6.472, 9.354], [1.507, 2.741, 8.102], [5.561, 5.811, 9.54], [8.318, 8.874, 12.54], [4.301, 9.146, 11.176], [4.188, 7.818, 10.253], [9.468, 6.538, 12.834], [5.652, 7.14, 15.148], [10.098, 0.623, 23.003], [8.351, 10.007, 22.716], [10.103, 1.219, 20.758], [6.599, 9.685, 24.527], [8.349, 7.283, 22.524], [8.346, 2.034, 22.516], [0.95, 2.712, 16.978], [4.421, 8.937, 19.44], [8.614, 3.608, 19.297], [4.847, 8.538, 24.105], [10.068, 6.042, 20.862], [8.003, 8.677, 18.551], [1.347, 8.539, 24.108], [1.347, 4.761, 22.718], [0.907, 3.578, 19.194], [4.847, 10.008, 22.713], [8.347, 3.284, 24.102], [6.601, 3.302, 20.718], [8.348, 4.758, 22.716], [9.835, 8.324, 16.44], [8.312, 7.52, 20.344], [3.099, 1.992, 24.472], [3.102, 7.243, 24.481], [7.079, 4.632, 16.991], [6.598, 5.872, 23.007], [3.068, 0.774, 20.784], [6.358, 9.902, 18.986], [5.121, 3.597, 18.775], [4.845, 4.76, 22.717], [6.594, 7.244, 24.475], [6.597, 1.992, 24.47], [3.092, 6.525, 20.777], [9.704, 1.533, 16.725], [4.844, 7.285, 22.521], [1.692, 9.042, 19.255], [4.845, 2.034, 22.516], [10.094, 1.991, 24.475], [1.347, 10.009, 22.715], [3.097, 0.623, 23.001], [1.344, 7.287, 22.526], [5.821, 9.033, 17.08], [8.162, 1.966, 20.397], [8.349, 8.537, 24.107], [10.068, 5.024, 18.878], [3.096, 9.685, 24.528], [1.344, 2.036, 22.518], [4.846, 3.284, 24.102], [10.099, 9.684, 24.531], [10.095, 7.242, 24.484], [1.161, 7.525, 20.412], [10.097, 5.874, 23.01], [1.535, 2.12, 20.409], [1.346, 3.287, 24.104], [6.599, 0.621, 23.0], [3.096, 5.875, 23.009], [4.202, 8.385, 15.968], [9.944, 8.64, 20.455], [1.55, 1.219, 18.482], [6.619, 8.614, 20.62], [6.725, 4.704, 19.16], [4.998, 7.331, 20.415], [4.867, 2.26, 20.318], [6.597, 4.433, 24.53], [6.682, 6.032, 20.893], [10.418, 4.464, 16.976], [3.15, 3.347, 20.524], [3.126, 6.886, 16.681], [10.097, 4.432, 24.532], [3.132, 10.328, 18.677], [3.095, 4.433, 24.532], [7.643, 7.211, 16.538], [3.369, 3.166, 14.707], [8.212, 2.957, 16.699], [4.886, 0.914, 18.757], [1.173, 0.628, 13.307], [1.058, 6.405, 18.772], [1.172, 7.542, 16.448], [8.35, 6.182, 18.768], [2.836, 8.537, 14.324], [1.412, 2.118, 15.064], [5.38, 6.282, 18.741], [4.95, 5.176, 14.833], [9.986, 10.058, 18.246], [6.49, 0.764, 20.889], [7.883, 0.81, 18.78], [3.208, 5.014, 18.501], [2.775, 3.409, 16.962], [3.09, 9.861, 16.777]]}, "structure_after_r2SCAN": {"cell_angstrom": [10.5, 10.5, 30.0], "elements": "O Si O O O O Si O O O Si O O Si O O Si Si Si O O Si O O O Si Si O Si O O O Si O O Si Si O O Si O Si O Si O O O O Si Si O O Si O O Si O O Si O O O O O O O Si O O O Si O O O Hf O O O O O Hf O O Hf O O Hf O O O Hf O O O Hf O O O Hf O Hf O O O O O O O O O O O Hf O O Hf Hf Hf O O Hf O O Hf Hf Hf Hf Hf Hf Hf O O O Hf Hf Hf O O O O O O Hf O Ac Hg Hg O Ac O Hg O O O O Hg Ac O O Ac O O", "tags": "010010001011001101110100101100110100100110001000000100100001011101101111112212221112112212212112212111222112122222112122222121222111111121111212111111111111111111", "positions_angstrom": [[7.891, 5.193, 6.607], [9.324, 1.853, 10.753], [6.822, 0.282, 8.336], [1.609, 0.13, 8.287], [1.882, 1.557, 10.605], [0.536, 1.276, 6.165], [8.693, 3.921, 7.271], [8.406, 7.182, 8.308], [2.735, 9.136, 11.678], [0.491, 7.145, 8.2], [8.99, 4.634, 10.398], [7.834, 1.797, 10.13], [2.058, 3.404, 5.657], [9.74, 7.282, 9.247], [9.889, 5.938, 10.168], [7.024, 8.949, 10.232], [4.563, 2.6, 8.545], [2.157, 7.996, 12.77], [3.224, 5.255, 11.66], [7.465, 4.619, 10.996], [5.439, 8.671, 8.04], [9.565, 7.76, 12.123], [3.94, 5.146, 5.518], [1.858, 6.798, 5.927], [2.984, 5.521, 10.1], [4.308, 0.776, 6.217], [6.155, 5.528, 11.044], [0.553, 8.355, 12.741], [6.03, 9.64, 9.19], [7.02, 7.79, 6.134], [5.414, 9.052, 12.283], [3.442, 1.644, 12.691], [7.302, 1.797, 8.603], [9.752, 8.313, 10.503], [4.41, 7.724, 5.772], [0.564, 7.515, 6.604], [6.872, 8.454, 11.778], [9.622, 7.086, 5.976], [4.414, 2.258, 5.468], [3.06, 2.445, 11.317], [9.566, 0.945, 12.023], [1.221, 1.483, 9.089], [6.127, 2.892, 8.643], [3.434, 6.524, 6.254], [4.837, 5.033, 11.939], [3.928, 3.719, 7.591], [5.436, 10.142, 5.859], [4.317, 1.161, 7.808], [8.194, 6.815, 6.728], [3.628, 3.622, 6.002], [8.135, 2.38, 7.319], [2.574, 6.462, 12.52], [0.884, 2.815, 6.586], [3.536, 6.479, 7.864], [10.164, 1.38, 9.426], [1.424, 10.497, 6.665], [8.848, 4.271, 8.832], [2.868, 0.084, 5.929], [5.616, 8.594, 6.423], [9.745, 3.396, 11.111], [0.703, 9.109, 6.346], [6.617, 6.88, 11.748], [2.497, 3.844, 11.959], [4.755, 10.219, 10.07], [10.112, 3.799, 6.498], [4.065, 2.693, 10.091], [4.104, 6.398, 9.332], [1.507, 2.741, 8.102], [5.567, 5.715, 9.524], [8.248, 8.758, 12.569], [4.256, 9.082, 11.115], [4.221, 7.736, 10.231], [9.334, 6.349, 12.699], [5.252, 6.893, 14.946], [9.707, 0.524, 22.604], [7.96, 9.908, 22.317], [9.732, 1.176, 20.31], [6.208, 9.586, 24.129], [7.958, 7.184, 22.125], [7.955, 1.935, 22.118], [0.579, 2.649, 16.612], [4.108, 8.822, 18.936], [8.224, 3.535, 18.874], [4.456, 8.439, 23.706], [9.658, 5.933, 20.443], [7.7, 8.599, 18.202], [0.956, 8.44, 23.71], [0.956, 4.662, 22.32], [0.577, 3.521, 18.739], [4.456, 9.909, 22.315], [7.956, 3.186, 23.704], [6.216, 3.25, 20.34], [7.957, 4.66, 22.318], [9.589, 8.463, 15.977], [7.945, 7.418, 19.952], [2.708, 1.893, 24.073], [2.711, 7.144, 24.082], [6.626, 4.45, 16.496], [6.207, 5.773, 22.609], [2.686, 0.708, 20.385], [6.038, 9.84, 18.603], [4.739, 3.507, 18.369], [4.454, 4.661, 22.318], [6.203, 7.145, 24.077], [6.206, 1.894, 24.072], [2.715, 6.458, 20.347], [9.406, 1.55, 16.382], [4.453, 7.186, 22.122], [1.343, 8.992, 18.949], [4.454, 1.935, 22.118], [9.703, 1.892, 24.076], [0.956, 9.91, 22.317], [2.706, 0.524, 22.603], [0.953, 7.188, 22.127], [5.628, 9.02, 16.652], [7.781, 1.908, 20.007], [7.958, 8.438, 23.708], [9.679, 4.953, 18.46], [2.705, 9.586, 24.13], [0.953, 1.937, 22.12], [4.455, 3.186, 23.704], [9.708, 9.585, 24.133], [9.704, 7.143, 24.086], [0.777, 7.439, 20.036], [9.706, 5.776, 22.612], [1.172, 2.069, 20.026], [0.955, 3.188, 23.706], [6.208, 0.522, 22.602], [2.705, 5.776, 22.61], [3.919, 8.291, 15.775], [9.568, 8.544, 20.12], [1.261, 1.21, 18.063], [6.257, 8.533, 20.23], [6.328, 4.622, 18.797], [4.641, 7.268, 20.024], [4.499, 2.181, 19.938], [6.206, 4.334, 24.131], [6.305, 5.948, 20.482], [10.048, 4.382, 16.556], [2.777, 3.279, 20.146], [2.75, 6.814, 16.406], [9.706, 4.333, 24.134], [2.794, 10.253, 18.352], [2.704, 4.334, 24.133], [7.428, 7.285, 16.13], [3.17, 2.709, 14.504], [7.851, 2.846, 16.303], [4.54, 0.837, 18.383], [0.984, 0.391, 13.085], [0.638, 6.356, 18.372], [0.835, 7.48, 16.102], [7.942, 6.072, 18.303], [2.767, 8.599, 14.102], [1.131, 1.796, 14.865], [4.978, 6.19, 18.357], [4.881, 4.833, 15.1], [9.671, 10.024, 17.986], [6.12, 0.695, 20.485], [7.528, 0.763, 18.381], [2.801, 4.972, 18.186], [2.524, 3.557, 16.202], [2.792, 9.796, 16.461]]}, "run_times": ["melt and quench of 2 cells with the learned potential PET-MAD, 64 runs (162 atoms): 2,187 to 12,971 s each on 4 vCPUs (AMD EPYC, Intel Xeon).", "r²SCAN relaxation, 117 runs (162 atoms): 395 to 4,771 s each on 16 vCPUs (AMD EPYC, Intel Xeon).", "HSE06 single point (162 atoms): 1,364 s on 16 vCPUs (AMD EPYC)."]}